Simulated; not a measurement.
{"formula": "Ba2YWO6", "space_group": "P4_2/m", "property": "lattice thermal conductivity", "of": {"temperature_K": 600}, "method": {"name": "the phonons' Boltzmann equation with three-phonon, four-phonon and isotope scattering but none by spins, and wave-like tunnelling between branches, on forces from r²SCAN+U", "program": "The DFT code, phono3py 4.13 and FourPhonon 1.3, with our own scripts for the force constants", "known_error": "Our test against measurement left out runs that failed such a check."}, "notes": ["The crystal is taken as perfectly ordered, and any mixing of its elements on one kind of site, as in a solid solution, would usually lower the conductivity, and greatly if their masses differ widely.", "The forces are those of the ferromagnetic state that was calculated, at 0 K. Heat that the spins carry is left out, and so is their scattering of phonons. That scattering would lower the lattice's part, above all where the spins are disordered. In our test at 300 K, MnF₂, MnO and MnTe, and NiO and Fe₂O₃ with a U, came out at 0.7 to 1.4 times their measured conductivities, but Cr₂O₃ at 3.4 times.", "An element's sites are numbered in the order in which the structure lists them.", "Wavevectors q are in the reciprocal axes of the conventional cell.", "The values leave out spin–orbit coupling.", "The remaining notes are on the crystal's structure and ground state.", "The crystal's structure is within 0.1 Å of space group I4/m.", "The gap in r²SCAN+U may be too narrow, but a U on Mo or W can also open a gap in a crystal that is really a metal.", "The magnetic orders were compared without spin–orbit coupling, which is strong on W, and can change which is lowest.", "r²SCAN+U can choose the wrong magnetic order, or give one to a crystal that really has none.", "A U can give moments to a compound with one d electron that really has none, as it does the metal SrVO₃, and VO₂, whose ions really pair.", "With a U, an order of the d orbitals can distort a crystal far more than it really does."], "caution": "Some of these results are doubtful; see the notes after them.", "structure": {"cell": {"a": 5.934, "c": 8.49}, "sites": [["Ba", "2e", 0, 0, 0.25], ["Ba", "2f", 0.5, 0.5, 0.25], ["Y", "2c", 0, 0.5, 0], ["W", "2d", 0, 0.5, 0.5], ["O", "4i", 0, 0.5, 0.2625], ["O", "4j", 0.2436, 0.2203, 0], ["O", "4j", 0.2885, 0.7533, 0]], "relaxed_in": "r²SCAN+U (U = 3 eV on W)", "starting_structure": "a calculated one from the Materials Project"}, "values": {"conductivity_W_per_m_K": null}, "ground_state": {"method": "r²SCAN+U", "program": "dft", "energy_above_hull_meV_per_atom": 0, "magnetic_order": "ferromagnetic", "kind_of_order_is_decided_in_this_method": false}, "notes_on_the_results": {"notes": ["Those differ slightly, which adds to the error of any difference between the runs, and can by itself fail a check.", "The conductivity isn't settled, since the fitted force constants miss the cubic forces by 34.3%, where the limit is 25%. That is a failure of the fit, which in a magnet or a metal can come of the electrons changing their state as the atoms move.", "Its phonons' widths are on average 8.1% of their frequencies, where we trust this perturbation theory only up to 8%. The solution itself came to 1.65 W/(m K), as a mean over directions. That and the figures below may be far off, and count as no values. In our tests, crystals that were too anharmonic mostly came out at 0.4 to 0.9 times their measured conductivities, but CuI at 4 times. The force constants were fitted to the forces in 36 randomly displaced supercells, with Born charges found by perturbation theory with PBEsol+U, on the crystal as relaxed in that, with a U of 6.2 eV on W.", "By direction, the solution came to 1.71 W/(m K) in the plane of a and b, and 1.53 along c.", "The heat capacity is 2.63 MJ/(m³ K). In displacements as large as classical thermal motion's, the cubic forces are 25% of the harmonic ones. The strongest bonds set that figure, which says little of a loosely held atom. Over all the modes, most of which carry little heat, the phonons' widths are on average 8.1% of their frequencies. Four-phonon collisions make 22% of the scattering of those that carry the heat.", "Half of the heat is carried by phonons below 71 cm⁻¹, and nine tenths below 254, in a spectrum that reaches 812 and whose widest gap runs from 416 to 466. Half is carried by free paths of over 2.9 nm, in modes that hold 2.2% of the heat capacity. Half is carried by phonons that are faster than 2.5 km/s, and half by those that live longer than 1.6 ps. These medians follow whichever modes still carry the heat, so more scattering can raise them.", "By frequency, in steps of 50 cm⁻¹ from zero, the shares of the heat are 31, 28, 21, 6, 3, 3, 2 and 2%, with 3% above 400. By branch, counted from the lowest at each wavevector, the first 6 carry 18, 17, 16, 2, 1 and 1%, and the other 54 together 45%.", "These are the 8 modes with the largest shares of the heat on this mesh of 405 wavevectors, each with its number of equivalent wavevectors, its frequency, speed and lifetime, and their joint share: branch 3 at q = (1/9, 0, 1/5), ×8, 55 cm⁻¹, 4.9 km/s, 4.0 ps, 4.2%; branch 3 at q = (1/9, 0, 0), ×4, 34 cm⁻¹, 5.5 km/s, 6.1 ps, 3.9%; branch 1 at q = (1/9, 0, 0), ×4, 20 cm⁻¹, 3.1 km/s, 18 ps, 3.6%; branch 2 at q = (1/9, 0, 0), ×4, 23 cm⁻¹, 3.6 km/s, 8.5 ps, 2.3%; branch 2 at q = (1/9, 0, 1/5), ×8, 32 cm⁻¹, 3.0 km/s, 5.6 ps, 2.3%; branch 3 at q = (1/9, 1/9, 0), ×4, 51 cm⁻¹, 5.4 km/s, 3.4 ps, 1.9%; branch 3 at q = (1/9, 1/9, 1/5), ×8, 64 cm⁻¹, 4.5 km/s, 2.4 ps, 1.9%; branch 2 at q = (1/9, 1/9, 0), ×4, 28 cm⁻¹, 3.0 km/s, 10 ps, 1.8%. The modes nearest Γ also stand for the longer waves that the mesh misses, so their shares, and those of the lowest frequencies, depend on the mesh. The four-phonon rates are sampled at random, so the lifetime and share of a mode that is scattered mostly that way can be far off.", "It would be 23% higher without four-phonon scattering, the same with one isotope of each element, and 1% lower by relaxation times, which treat every collision as resisting the flow. Tunnelling between modes gives 36% of it, or 0.59 W/(m K), which is left out of the shares of the heat above. Our own correction for the longest sound waves, which phono3py's mesh samples poorly, gives 7% of the conductivity. In grains of 100 nm, whose walls scatter every phonon, it is 1.55 W/(m K), or 94% as much. That includes 0.59 W/(m K) of tunnelling, which was calculated again with the walls' scattering added to the modes' widths. Of the heat in those grains, tunnelling aside, half is carried below 81 cm⁻¹ and nine tenths below 267, and the lowest three branches carry 47%. With tunnelling, the conductivity within such a grain is 1.61 W/(m K) along a, 1.61 along b and 1.44 along c. Tunnelling isn't calculated again for the mean values without four-phonon scattering and with one isotope of each element, but is held at 0.59 W/(m K).", "By the fitted force constants, the lowest optical mode at Γ is 63 cm⁻¹, with 98% of its kinetic energy on O (49% on O1 and 27% on O2); and the lowest mode of the waves that double the cell, at Z, is 50 cm⁻¹, moving the atoms mostly perpendicular to c, with 60% of its kinetic energy on Ba (33% on Ba2 and 27% on Ba1), 19% on W and 11% on Y. A mode can be low because its atoms are heavy, so these shares needn't show which atom is held most loosely.", "At 600 K its phonons are strongly damped. Heat then also shifts their frequencies, which is left out, and can change the value by a third or more.", "A separate calculation of its harmonic spectrum, by frozen waves, found no imaginary mode at its own wavevectors.", "The remaining notes are on the crystal's structure and ground state.", "The crystal's relaxation began in space group Pn-3 with 40 atoms in the primitive cell, and didn't keep that symmetry.", "The lowest calculated mixture of competing phases rests on the fitted energy of W, with which that metal's compounds are usually off by 0.1 eV for each of its atoms, and seldom by over 0.3. Alloys and other metal-rich compounds of W are left out in r²SCAN+U, and one of them might lower the mixture.", "The magnetic order is undecided, since the lowest states are too close to rank with confidence.", "The gap depends on the order: in r²SCAN+U and on the same k-points, another state, with opposed spins and no net moment, has a gap that is 0.21 eV wider."]}, "run_times": {"this_property": ["Drawing of randomly displaced supercells: 3 s on 4 vCPUs (Intel Xeon).", "r²SCAN+U single point, 22 runs (spin-polarised): from 1.9 min (160 atoms, 2 k-points) to 9.8 min (200 atoms, 4 k-points) on 16 vCPUs, summing to 1.7 h.", "r²SCAN+U single point, 8 runs (spin-polarised): from 6.4 min (160 atoms, 2 k-points) to 11 min (120 atoms, 4 k-points) on 4 vCPUs (Intel Xeon), summing to 68 min.", "r²SCAN+U single point, 8 runs (spin-polarised): from 7 s (160 atoms, 2 k-points) to 26 s (200 atoms, 2×2×2 k-mesh) on one H100 GPU, summing to 1.7 min.", "r²SCAN+U single point, 2 runs (200 atoms, 2 k-points, spin-polarised): 24 to 25 min each on 16 vCPUs (AMD EPYC).", "PBEsol+U single point, 3 runs (spin-polarised): from 31 s (20 atoms, 150 k-points) to 67 s (40 atoms, 3×3×3 k-mesh) on 4 vCPUs (Intel Xeon 6975P-C), summing to 2.4 min.", "PBEsol+U search for the lowest filling of the orbitals (40 atoms, 4 k-points, spin-polarised, light settings): 11 min on 4 vCPUs (Intel Xeon 6975P-C).", "PBEsol+U relaxation (40 atoms, 3×3×3 k-mesh, spin-polarised, 10 steps): 5.6 min on 4 vCPUs (Intel Xeon Platinum 8488C).", "PBEsol+U relaxation (40 atoms, 96 k-points, spin-polarised, 2 steps): 32 s on 16 vCPUs (Intel Xeon 6975P-C).", "PBEsol+U single point with band energies, 2 runs (20 atoms, 150 k-points, spin-polarised): 51 s (bands at 54 k-points) and 57 s (bands at 21 k-points) on 4 vCPUs (Intel Xeon).", "PBEsol+U DFPT permittivity and Born charges with their ground state (20 atoms, 72 k-points, further k-points of its own for the field's response, spin-polarised): 80 s on 16 vCPUs (AMD EPYC).", "phono3py and FourPhonon, phonon Boltzmann transport with three-phonon scattering and randomly sampled four-phonon processes, after a fit of force constants to given forces (20 atoms, 405 three-phonon q-points): 5.0 min on 16 vCPUs (Intel Xeon).", "Together these used 48 vCPU-hours and 1.7 min of an H100."]}}